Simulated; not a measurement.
{"formula": "K3Ir2H9", "space_group": "P6_3/mmc", "property": "electric field gradients and quadrupole couplings", "method": {"name": "r²SCAN", "program": "dft", "known_error": "These runs use's own PAW data, which differ from the ground state's."}, "notes": ["The gradients are for atoms at rest. Vzz is the tensor's principal value of largest size. A coupling is the size of eQVzz/h, for the isotope's tabulated quadrupole moment Q (Stone, IAEA, INDC(NDS)-0833, 2021). A site's number counts its element's sites in the structure's order.", "Spin–orbit coupling is left out, which can move the gradients at and beside Ir. In our tests it moved some heavy elements' by next to nothing, and Bi's in Bi₂Se₃ by over half.", "Our tests had no ²H.", "The remaining notes are on the crystal's structure and ground state.", "The gap in r²SCAN is typically 20 to 30% too narrow, by our tests.", "With spin–orbit coupling a gap in r²SCAN is usually too narrow, so it needn't be nearer the real one than the gap without."], "values": {"sites": {"K1": {"Vzz_1e21_V_per_m2": 2.71, "asymmetry": 0.0, "isotope": "39K", "quadrupole_coupling_size_MHz": 3.96, "highest_NQR_line_MHz": 1.98}, "K2": {"Vzz_1e21_V_per_m2": 0.174, "asymmetry": 0.0, "isotope": "39K", "quadrupole_coupling_size_MHz": 0.254, "highest_NQR_line_MHz": 0.127}, "Ir": {"Vzz_1e21_V_per_m2": -21.8, "asymmetry": 0.0, "Vzz_axis": "along c", "isotope": "191Ir", "quadrupole_coupling_size_MHz": 431, "highest_NQR_line_MHz": 215}, "H1": {"Vzz_1e21_V_per_m2": -0.56, "asymmetry": 0.4, "isotope": "2H", "quadrupole_coupling_size_MHz": 0.039, "highest_NQR_line_MHz": 0.033}, "H2": {"Vzz_1e21_V_per_m2": 1.46, "asymmetry": 0.01, "isotope": "2H", "quadrupole_coupling_size_MHz": 0.101, "highest_NQR_line_MHz": 0.076}}}, "structure": {"cell": {"a": 5.681, "c": 14.492}, "sites": [["K", "2b", 0, 0, 0.25], ["K", "4f", "1/3", "2/3", 0.084], ["Ir", "4f", "1/3", "2/3", 0.6632], ["H", "6h", 0.5281, 0.0562, 0.25], ["H", "12k", 0.2094, 0.4188, 0.5908]], "relaxed_in": "r²SCAN", "starting_structure": "a calculated one from the Alexandria database"}, "ground_state": {"method": "r²SCAN", "program": "dft", "energy_above_hull_meV_per_atom": 0, "magnetic_order": "none"}, "notes_on_the_results": {"notes": ["By Löwdin's projections in the DFT code, Ir's d orbitals hold 8.11 electrons, and dxy + dx²−y² − (dxz + dyz)/2 − dz² is +0.33, with z along the axis of Vzz. These counts move charge from anions to cations, so they compare only between sites with like neighbours, and to about 0.03 electron. A positive imbalance makes Vzz more positive, but uneven p orbitals, which aren't counted, often outweigh it.", "The gradient at Ir is less sure than the known error says."]}, "run_times": {"this_property": ["r²SCAN single point with electric field gradients (28 atoms, 147 k-points): 31 s on 4 vCPUs (Intel Xeon).", "r²SCAN single point (28 atoms, 147 k-points): 20 s on 4 vCPUs (Intel Xeon).", "Together these used 3.4 vCPU-minutes."]}}